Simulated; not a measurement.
{"formula": "Hf3Ir2Zn", "space_group": "Cmmm", "property": "plasma frequency and Fermi velocity", "method": {"name": "r²SCAN", "program": "The DFT code and BoltzTraP2 26.3.1", "known_error": "In our tests on 28 metals, its plasma frequencies missed the measured ones by 13% in the median and were mostly too high, most of all in the magnets Fe and FeSn, at 1.7 and 2.6 times the measured."}, "notes": ["BoltzTraP2 interpolated the bands from 822 irreducible k-points. The sums over the Fermi surface are at 300 K, without spin–orbit coupling. The plasma frequency is Drude's, unscreened. All electrons are taken to have one mean free path λ, which isn't calculated. Correlations that make electrons heavier are left out."], "structure": {"cell": {"a": 4.52, "b": 13.539, "c": 3.428}, "sites": [["Hf", "2a", 0, 0, 0], ["Hf", "4i", 0, 0.3314, 0], ["Ir", "4j", 0, 0.1652, 0.5], ["Zn", "2c", 0.5, 0, 0.5]], "relaxed_in": "r²SCAN", "starting_structure": "a calculated one from the Alexandria database"}, "values": {"plasma_frequency_eV": 4.5, "rms_fermi_velocity_1e5_m_per_s": 4.72, "resistivity_times_mean_free_path_1e-16_ohm_m2": 12.1, "lowest_plasma_frequency_eV": 3.42, "highest_plasma_frequency_eV": 5.69, "resistivity_times_mean_free_path_along_best_axis_1e-16_ohm_m2": 7.98, "resistivity_times_mean_free_path_along_worst_axis_1e-16_ohm_m2": 18.3}, "ground_state": {"method": "r²SCAN", "program": "dft", "energy_above_hull_meV_per_atom": 77, "magnetic_order": "none"}, "notes_on_the_results": {"notes": ["The plasma frequency is 5.69 eV along c, 4.06 along a and 3.42 along b, with a root mean square of 4.50. On their own k-mesh, these sums have 0.61 states per eV and atom at the Fermi level.", "The resistivity times λ is 7.98 × 10⁻¹⁶ Ω m² along c, 14.9 along a and 18.3 along b, with a harmonic mean of 12.1."]}, "run_times": {"this_property": ["r²SCAN single point with band energies (6 atoms, 384 k-points, bands at 132 k-points): 17 s on 4 vCPUs (AMD EPYC).", "r²SCAN single point with band energies, 4 runs (6 atoms, 384 k-points): from 8 s (bands at 318 k-points) to 12 s (bands at 822 k-points) on 16 vCPUs (AMD EPYC), summing to 41 s.", "BoltzTraP2, band interpolation and Boltzmann transport, 3 runs (6 atoms, 6 bands): from 8 s (132 irreducible k-points) to 10 s (318 irreducible k-points) on 4 vCPUs (AMD EPYC), summing to 27 s.", "Together these used 14 vCPU-minutes."]}}